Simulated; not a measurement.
{"formula": "Rb5TlI6", "space_group": "C2/m", "property": "Bader charges", "method": {"name": "r²SCAN+rVV10, with Bader's analysis of the density", "program": "our DFT code", "known_error": "In our tests on over 100 crystals, our DFT code's and VASP's mean charges of an element differed by 0.01 e in the median, and by about 0.3 e at most, in perchlorates, where our DFT code's match a calculation with all the electrons."}, "notes": ["A Bader charge is not an oxidation state: in a salt it's usually smaller, and in an alloy it also counts how the atoms share the space.", "Our own script averages the atoms' charges, and gives any maximum of the density on a bond between two like atoms of a non-metal or metalloid to those atoms.", "The values leave out spin–orbit coupling.", "The remaining notes are on the crystal's structure and ground state.", "Without spin–orbit coupling, the gap in r²SCAN+rVV10 of a halide of Tl or Pb is typically about 10% too narrow.", "With spin–orbit coupling a gap in r²SCAN+rVV10 is usually too narrow, so it needn't be nearer the real one than the gap without."], "structure": {"cell": {"a": 8.87, "b": 15.367, "c": 8.872, "beta": 109.48}, "sites": [["Rb", "2a", 0, 0, 0], ["Rb", "4g", 0, 0.3317, 0], ["Rb", "4h", 0, 0.1662, 0.5], ["Tl", "2d", 0, 0.5, 0.5], ["I", "4i", 0.2563, 0, 0.7465], ["I", "8j", 0.2448, 0.3368, 0.7454]], "relaxed_in": "r²SCAN+rVV10", "starting_structure": "a calculated one from the Alexandria database"}, "values": {"mean_charges_e": {"Rb": 0.82, "Tl": 0.61, "I": -0.79}, "mean_basin_volumes_Å3": {"Rb": 30.6, "Tl": 35.5, "I": 62.2}}, "ground_state": {"method": "r²SCAN+rVV10", "program": "our DFT code", "energy_above_hull_meV_per_atom": 6, "magnetic_order": "none"}, "run_times": {"this_property": ["Our DFT code, r²SCAN+rVV10 single point with Bader charges (12 atoms, 80 k-points): 17 s on 16 vCPUs (Intel Xeon)."]}}